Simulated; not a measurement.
{"formula": "Ag2ZnGeSe4", "space_group": "I-4", "property": "point defect", "of": {"defect": "Li on Zn's site"}, "method": {"name": "HSE06 supercell at one k-point, with the atoms held where r²SCAN left them after a search in PBEsol, and corrected for its size", "program": "VASP 6.6.1, with our DFT code for the band gap and the permittivities, and pydefect 0.10.1 for the correction", "known_error": "Only two deep acceptors' levels were checked, which were 0.06 and 0.13 eV deeper than measured."}, "notes": ["Charges from +1 to −1 were calculated, in a supercell of 48 atoms whose images lie 11.0 Å apart. There, at one mean-value k-point, away from Γ, VASP relaxed eight defect structures with PBEsol, and then, with r²SCAN, the best at each charge that the defect held. A relaxation stops, often at its first step in the second functional, once it is predicted to gain under 4 meV more in the first or 8 meV in the second, and that gain is counted. One that runs out of steps may have up to 50 meV left. The size correction (after Kumagai and Oba) uses a static permittivity of 11.1 to 11.2 by axis.", "Only the nearest neighbours are listed, so longer bonds may be left out.", "The remaining notes are on the crystal's structure and ground state.", "r²SCAN puts Cu's and Ag's filled d levels too high, so such a compound's gap is typically 0.6 to 1.1 eV too narrow, and can close."], "caution": "Some of these results are doubtful; see the notes after them.", "structure": {"cell": {"a": 6.005, "c": 11.012}, "sites": [["Ag", "2a", 0, 0, 0], ["Ag", "2c", 0, 0.5, 0.25], ["Zn", "2b", 0, 0, 0.5], ["Ge", "2d", 0, 0.5, 0.75], ["Se", "8g", 0.2171, 0.2576, 0.6261]], "relaxed_in": "r²SCAN", "starting_structure": "a guess, made by putting other elements into another crystal's structure, and relaxing or resizing it with learned potentials"}, "values": {"host_band_gap_eV": 1.26, "stable_charges": [0, -1], "transition_levels": [{"charges": "0/-1", "above_valence_band_eV": null, "below_conduction_band_eV": null}]}, "ground_state": {"method": "r²SCAN", "program": "our DFT code", "energy_above_hull_meV_per_atom": 0, "magnetic_order": "none"}, "notes_on_the_results": {"notes": ["VASP then ran HSE06 on two of the defect's structures and on the perfect cell, with the atoms held. Those are the states that were stable in r²SCAN or might become so, and the hybrid hasn't tested any other charge. The valence-band top is the perfect cell's highest level, moved by r²SCAN's step from its k-point to the true top, and the gap of 1.3 eV is HSE06's by our DFT code.", "A carrier is widely spread in the hybrid. In so small a cell its exchange with itself and the size correction then make its level too deep, so that isn't settled. In our tests such acceptors came out 0.15 to 0.35 eV deeper than measured.", "As the Fermi level rises through the gap, the defect's charge goes from 0 to −1. (0/−1) isn't settled, and came out 0.06 eV above the valence-band top and 1.20 eV below the conduction-band bottom. No positive state was found to be stable in the gap.", "Counting from the valence-band top, the study from r²SCAN's energies, in the same gap, has (0/−1) shallow, about 0.045 eV from the valence-band top by a hydrogen-like model.", "At a charge of −1, it has 4 Se at 2.49 Å, where Zn had 4 Se at 2.45 Å. At a charge of 0, with one unpaired electron, it has 4 Se at 2.50 Å, where Zn had 4 Se at 2.45 Å.", "At a charge of 0 a carrier has a wide orbital, which in so small a cell gains up to 0.11 eV too much by exchange with itself, so it may be bound that much less."]}, "run_times": {"this_property": ["Our DFT code, r²SCAN single point (8 atoms, 4×4×4 k-mesh): 9 s on 4 vCPUs (AMD EPYC).", "Our DFT code, HSE06 single point with band energies (8 atoms, 75 k-points, bands at 2 k-points): 84 s on 16 vCPUs (AMD EPYC).", "Our DFT code, r²SCAN single point with band energies (8 atoms, 5×5×5 k-mesh, bands at 4 k-points): 14 s on 4 vCPUs (AMD EPYC).", "Our DFT code, r²SCAN DFPT Γ-point phonons, permittivity and Born charges with their ground state (8 atoms, 200 k-points, further k-points of its own for the field's response): 1.9 min on 16 vCPUs (AMD EPYC).", "pydefect, finite-size charge corrections, 8 runs: 2 to 3 s each on 4 vCPUs, summing to 20 s.", "Its runs, timed or not, include those on the perfect crystal, and the semilocal search for the defect's structures."]}}